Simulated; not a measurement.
{"formula": "MgPd14Ga", "space_group": "P4/mmm", "property": "electric field gradients and quadrupole couplings", "method": {"name": "r²SCAN", "program": "our DFT code", "known_error": "In our tests on 74 crystals, 83 quadrupole couplings of various elements lay typically 10% from the measured ones, and within 25% four times in five, though small ones can be far off."}, "notes": ["The gradients are for atoms at rest. Vzz is the tensor's principal value of largest size. A coupling is the size of eQVzz/h, for the isotope's tabulated quadrupole moment Q (Stone, IAEA, INDC(NDS)-0833, 2021). A site's number counts its element's sites in the structure's order."], "caution": "Some of these results are doubtful; see the notes after them.", "values": {"sites": {"Mg": {"Vzz_1e21_V_per_m2": -0.17, "asymmetry": 0.0, "isotope": "25Mg", "quadrupole_coupling_size_MHz": 0.802, "highest_NQR_line_MHz": 0.24}, "Pd1": {"Vzz_1e21_V_per_m2": -3.16, "asymmetry": 0.0, "isotope": "105Pd", "quadrupole_coupling_size_MHz": 50.5, "highest_NQR_line_MHz": 15.1}, "Pd2": {"Vzz_1e21_V_per_m2": -3.84, "asymmetry": 0.0, "isotope": "105Pd", "quadrupole_coupling_size_MHz": 61.2, "highest_NQR_line_MHz": 18.4}, "Pd3": {"Vzz_1e21_V_per_m2": null}, "Pd4": {"Vzz_1e21_V_per_m2": -2.42, "asymmetry": 0.03, "isotope": "105Pd", "quadrupole_coupling_size_MHz": 38.7, "highest_NQR_line_MHz": 11.6}, "Pd5": {"Vzz_1e21_V_per_m2": 1.0, "asymmetry": 0.4, "isotope": "105Pd", "quadrupole_coupling_size_MHz": 16.0, "highest_NQR_line_MHz": 4.67}, "Ga": {"Vzz_1e21_V_per_m2": -1.01, "asymmetry": 0.0, "Vzz_axis": "along c", "isotope": "69Ga", "quadrupole_coupling_size_MHz": 4.18, "highest_NQR_line_MHz": 2.09}}}, "structure": {"cell": {"a": 5.539, "c": 7.761}, "sites": [["Mg", "1a", 0, 0, 0], ["Pd", "1b", 0, 0, 0.5], ["Pd", "1d", 0.5, 0.5, 0.5], ["Pd", "2e", 0, 0.5, 0.5], ["Pd", "2f", 0, 0.5, 0], ["Pd", "8r", 0.2518, 0.2518, 0.2454], ["Ga", "1c", 0.5, 0.5, 0]], "relaxed_in": "r²SCAN", "starting_structure": "a calculated one from the Alexandria database"}, "ground_state": {"method": "r²SCAN", "program": "our DFT code", "energy_above_hull_meV_per_atom": 16, "magnetic_order": "none"}, "notes_on_the_results": {"notes": ["In 10²¹ V/m², Vzz comes out as −0.17 (asymmetry 0.19) at Pd3. That isn't given as a value, since it changes much with the k-points.", "By Löwdin's projections, Ga's p orbital along the axis of Vzz holds 0.73 electrons, and the two across it 0.72 each on average. These counts move charge from anions to cations, so they compare only between sites with like neighbours, and to about 0.03 electron. In our tests an imbalance of under 0.2 electron followed the gradient poorly.", "The gradient at Pd1, Pd2, Pd4 and Pd5 is what is left of large parts that cancel. In our repeats of gradients over 0.3 × 10²¹ V/m² that passed our other checks, our DFT code's and VASP's sizes differed by over a quarter at 3 of 36 sites of Pd and 12 of 55 of Pt.", "At Mg, Pd1, Pd2, Pd4 and Pd5, a coarser mesh of k-points may change the gradient by up to a quarter, or by 0.04 × 10²¹ V/m² where it is small."]}, "run_times": {"this_property": ["Our DFT code, r²SCAN single point with electric field gradients (16 atoms, 768 k-points): 16 s on 16 vCPUs (AMD EPYC).", "Our DFT code, r²SCAN single point with electric field gradients (16 atoms, 392 k-points): 92 s on 4 vCPUs (Intel Xeon).", "Our DFT code, r²SCAN single point (16 atoms, 864 k-points): 50 s on 16 vCPUs (AMD EPYC).", "Together these used 24 vCPU-minutes."]}}